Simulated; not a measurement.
{"formula": "VNi3Al2", "space_group": "P4/mmm", "property": "plasma frequency and Fermi velocity", "method": {"name": "r²SCAN", "program": "The DFT code and BoltzTraP2 26.3.1", "known_error": "In our tests on 28 metals, its plasma frequencies missed the measured ones by 13% in the median and were mostly too high, most of all in the magnets Fe and FeSn, at 1.7 and 2.6 times the measured."}, "notes": ["BoltzTraP2 interpolated the bands from 165 irreducible k-points. The sums over the Fermi surface are at 300 K, without spin–orbit coupling. The plasma frequency is Drude's, unscreened. All electrons are taken to have one mean free path λ, which isn't calculated. Correlations that make electrons heavier are left out.", "These are the figures of the magnetic order that is given, and can change much with that order.", "The remaining notes are on the crystal's structure and ground state.", "r²SCAN can give a metal moments that are too large, or that the real one lacks, and can choose the wrong order."], "caution": "The crystal's structure or ground state is in some doubt; see the notes after the results.", "values": {"plasma_frequency_eV": 3.53, "rms_fermi_velocity_1e5_m_per_s": 3.34, "resistivity_times_mean_free_path_1e-16_ohm_m2": 14.4, "lowest_plasma_frequency_eV": 2.47, "highest_plasma_frequency_eV": 3.96, "resistivity_times_mean_free_path_along_best_axis_1e-16_ohm_m2": 11.6, "resistivity_times_mean_free_path_along_worst_axis_1e-16_ohm_m2": 27.8}, "structure": {"cell": {"a": 2.787, "c": 9.198}, "sites": [["V", "1a", 0, 0, 0], ["Ni", "1d", 0.5, 0.5, 0.5], ["Ni", "2h", 0.5, 0.5, 0.1775], ["Al", "2g", 0, 0, 0.3376]], "relaxed_in": "r²SCAN", "starting_structure": "a calculated one from the Alexandria database"}, "ground_state": {"method": "r²SCAN", "program": "dft", "energy_above_hull_meV_per_atom": 32, "magnetic_order": "antiferromagnetic", "kind_of_order_is_decided_in_this_method": false}, "notes_on_the_results": {"notes": ["The plasma frequency is 3.96 eV in the ab plane and 2.47 along c, with a root mean square of 3.53. On their own k-mesh, these sums have 0.51 states per eV and atom at the Fermi level.", "The resistivity times λ is 11.6 × 10⁻¹⁶ Ω m² in the ab plane and 27.8 along c, with a harmonic mean of 14.4.", "The remaining notes are on the crystal's structure and ground state.", "The magnetic order is undecided, since the lowest states are too close to rank with confidence."]}, "run_times": {"this_property": ["r²SCAN single point with band energies, 3 runs (12 atoms, 648 k-points, spin-polarised): from 19 s (bands at 77 k-points) to 22 s (bands at 320 k-points) on 16 vCPUs (AMD EPYC), summing to 62 s.", "BoltzTraP2, band interpolation and Boltzmann transport, 2 runs (12 atoms, 20 bands): 7 s (77 irreducible k-points) and 9 s (165 irreducible k-points) on 4 vCPUs (AMD EPYC).", "Together these used 18 vCPU-minutes."]}}